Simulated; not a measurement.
{"formula": "Rh6Sn5B2", "space_group": "P-62m", "property": "Seebeck coefficient against doping and temperature", "of": {"carriers": "holes"}, "method": {"name": "Boltzmann equation at a constant relaxation time, on HSE06's bands with spin–orbit coupling, as our own script fitted them to its levels and r²SCAN's", "program": "The DFT code and BoltzTraP2 26.3.1", "known_error": "In our tests on five undoped semimetals at 300 K, it had the wrong sign in two, and missed the measured coefficients by 8 to 79 μV/K, while it gave another, Fe₂VAl, a false gap of about 1 eV. In later tests with the DFT code on ScAs and WSi₂, whose bands overlap by over 1 eV, it had the right signs, and missed their small coefficients by up to 7 μV/K. Our only test on a doped crystal whose bands overlap by over 0.1 eV in r²SCAN was Cu₃SbSe₄, which is really a semiconductor, and there it missed measured coefficients by up to 370 μV/K."}, "notes": ["Each mass is that of one parabolic band with as many holes and the same conductivity or Seebeck coefficient. Those are of the holes alone, and count the undoped crystal's own among them.", "The values without an axis are for grains of all orientations side by side.", "While one sign of carrier conducts, the coefficient depends on how the relaxation time changes with energy, and not on its length. The second set of values has scattering in proportion to the density of states, which in doped crystals missed measurements by more, nearly always falling short, and sometimes had the wrong sign. Among undoped semimetals it had the measured sign in CoSi, NbP, NbAs, TaAs and ScAs, but on r²SCAN's bands not in Fe₂VAl.", "Doping only moves the Fermi level in the static crystal's bands, which is crude at 10²¹ per cm³. Phonon drag and polarons are left out, and whether the crystal can be so doped or so heated isn't calculated."], "caution": "Some of these results are doubtful; see the notes after them.", "values": {"net_doping_per_cm3": [1e+18, 1e+19, 1e+20, 1e+21], "seebeck_coefficient_microvolt_per_K": {"300 K": [5, 5, 5, 6], "600 K": [6, 6, 6, 8], "900 K": [4, 4, 5, 8]}, "seebeck_coefficient_with_scattering_by_density_of_states_microvolt_per_K": {"300 K": [-1, -1, -2, -3], "600 K": [-1, -1, -1, -2], "900 K": [1, 1, 1, 0]}, "seebeck_coefficient_by_axis_microvolt_per_K": {"a": {"300 K": [0, 1, 1, 1], "600 K": [-2, -2, -2, -1], "900 K": [-7, -7, -6, -4]}, "c": {"300 K": [12, 12, 13, 14], "600 K": [19, 19, 20, 22], "900 K": [22, 22, 23, 24]}}, "conductivity_over_relaxation_time_1e18_per_ohm_m_s": {"300 K": [260, 260, 270, 280], "600 K": [270, 270, 270, 280], "900 K": [270, 280, 280, 280]}, "conductivity_over_relaxation_time_by_axis_1e18_per_ohm_m_s": {"a": {"300 K": [250, 250, 250, 250], "600 K": [250, 250, 250, 250], "900 K": [260, 260, 250, 250]}, "c": {"300 K": [300, 300, 300, 350], "600 K": [310, 310, 310, 340], "900 K": [310, 310, 320, 340]}}, "undoped_seebeck_coefficient_microvolt_per_K": {"300 K": 5, "600 K": 6, "900 K": 4}, "undoped_seebeck_coefficient_with_scattering_by_density_of_states_microvolt_per_K": {"300 K": -1, "600 K": -1, "900 K": 1}, "undoped_seebeck_coefficient_by_axis_microvolt_per_K": {"a": {"300 K": 0, "600 K": -2, "900 K": -7}, "c": {"300 K": 12, "600 K": 19, "900 K": 22}}, "undoped_conductivity_over_relaxation_time_1e18_per_ohm_m_s": {"300 K": 260, "600 K": 270, "900 K": 270}, "undoped_conductivity_over_relaxation_time_by_axis_1e18_per_ohm_m_s": {"a": {"300 K": 250, "600 K": 250, "900 K": 260}, "c": {"300 K": 300, "600 K": 310, "900 K": 310}}, "undoped_carriers_of_each_sign_per_cm3": {"300 K": 1.5e+21, "600 K": 1.6e+21, "900 K": 1.7e+21}, "fermi_level_below_the_valence_band_top_eV": {"300 K": [0.65, 0.65, 0.65, 0.72], "600 K": [0.64, 0.64, 0.65, 0.72], "900 K": [0.64, 0.64, 0.65, 0.72]}, "conductivity_mass_in_electron_masses": {"300 K": [0.24, 0.24, 0.25, 0.27], "600 K": [0.25, 0.25, 0.25, 0.28], "900 K": [0.27, 0.27, 0.27, 0.3]}, "seebeck_mass_in_electron_masses": {"300 K": [0.93, 0.93, 0.94, 0.93], "600 K": [0.88, 0.88, 0.88, 0.85], "900 K": [0.83, 0.83, 0.83, 0.8]}, "highest_power_factor_over_relaxation_time_1e10_W_per_m_K2_s": {"300 K": 1.2, "600 K": 1.9, "900 K": 1.6}, "doping_at_that_power_factor_per_cm3": {"300 K": 8e+20, "600 K": 1e+21, "900 K": 1e+21}, "seebeck_coefficient_at_that_power_factor_microvolt_per_K": {"300 K": 7, "600 K": 8, "900 K": 8}, "overlap_of_these_bands_eV": 1.13}, "structure": {"cell": {"a": 6.603, "c": 5.582}, "sites": [["Rh", "6i", 0.2523, 0, 0.2471], ["Sn", "2c", "1/3", "2/3", 0], ["Sn", "3g", 0.5971, 0, 0.5], ["B", "1a", 0, 0, 0], ["B", "1b", 0, 0, 0.5]], "relaxed_in": "r²SCAN", "starting_structure": "a measured one from the Crystallography Open Database"}, "ground_state": {"method": "r²SCAN", "program": "dft", "energy_above_hull_meV_per_atom": 0, "magnetic_order": "none"}, "notes_on_the_results": {"notes": ["The bands are r²SCAN's, corrected by a fit to HSE06's own levels at 48 k-points. Near the edges the fit misses a point that is left out of it by about 10 meV, on average.", "The bands have an overlap of 1.13 eV, against an overlap of 0.96 eV in r²SCAN with spin–orbit coupling. A narrow gap or an overlap can change much with the method, and these results with it. HSE06 was made self-consistent on a thin k-mesh, which can widen a narrow gap by about 0.05 eV.", "Within 0.3 eV of their top, the valence bands have maxima at a point near k = (0.5, 0, 0.43) (6 valleys, with one spin), at a point near k = (0.5, 0, 0.43) (6 valleys, with one spin, 0.04 eV lower) and at K (2 valleys, 0.10 eV lower). Here k is in the reciprocal axes of the conventional cell. Valleys with a barrier of under 15 meV between them count as one. Where the coupling parts the spins, a valley that is named for a point may lie beside it.", "BoltzTraP2 interpolated the bands from 645 k-points that symmetry leaves distinct, and misses further points in and around the overlap by about 11 meV.", "If the real crystal has a gap, even HSE06 may leave it too narrow or closed, since the structure was relaxed without one, which can move the bonds that set it.", "The undoped crystal's own electrons and holes change the coefficient by 10 μV/K or more up to 10²¹ per cm³ at 300 K, up to 10²¹ at 600 K and up to 10²¹ at 900 K, and the second set's often at heavier doping and lower temperature too. Those values hang on the overlap, and on giving electrons and holes the same relaxation time.", "The undoped values hang on the overlap, and the coefficient above all on the assumption that electrons and holes have the same relaxation time. At 300 and 600 K the two sets disagree even in its sign, so the bands alone don't settle it.", "The highest power factor is sought among the dopings of 10¹⁷ to 10²¹ per cm³ that give the coefficient the carriers' own sign, and leave the Fermi level within 0.5 eV of the overlap. At 600 and 900 K it is still rising at one of those limits. At 300, 600 and 900 K its coefficient is under 100 μV/K in size, so the carriers' own conduction of heat would leave a poor thermoelectric."]}, "run_times": {"this_property": ["r²SCAN+SOC single point with band energies, 12 runs (13 atoms, 392 k-points): from 26 s (bands at 6 k-points) to 99 s (bands at 84 k-points) on 16 vCPUs (AMD EPYC), summing to 15 min.", "Gaussian-process model of a hybrid's correction to the bands, 4 runs: 2 s each on 4 vCPUs (AMD EPYC), summing to 8 s.", "HSE06+SOC single point with band energies, 6 runs (13 atoms, 3×3×3 k-mesh, light settings): from 3.0 min (bands at 6 k-points) to 7.8 min (bands at 9 k-points) on 32 vCPUs (AMD EPYC), summing to 32 min.", "BoltzTraP2, band interpolation and Boltzmann transport (13 atoms, 28 bands, 645 irreducible k-points): 30 s on 4 vCPUs (AMD EPYC).", "BoltzTraP2, band interpolation and search for valleys (13 atoms, 28 bands, 645 irreducible k-points): 20 s on 4 vCPUs (AMD EPYC).", "Together these used 21 vCPU-hours."]}}